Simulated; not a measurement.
{"formula": "AgAlTe2", "space_group": "I-42d", "property": "an insulator's gap by self-consistent GW, the same whatever the starting functional", "method": {"name": "QSGW, starting from the crystal as relaxed in r²SCAN+rVV10", "program": "VASP 6.6.1; our DFT code", "as_run": ["QSGW, by VASP on top of our DFT code's G₀W₀, on the structure that r²SCAN+rVV10 relaxed in our DFT code, without spin–orbit coupling or phonons. Starting from HSE06, the levels and orbitals are iterated in both G and the screening."], "by_quantity": ["band gap, least direct gap: QSGW"], "in_general": "Quasiparticle self-consistent GW iterates the levels and orbitals until they reproduce themselves, so it doesn't depend on the starting functional. Its screening lacks the attraction between electrons and holes and is too weak, so its gaps were 0.55 eV wider than measured ones on average over 154 crystals (Großmann and colleagues, 2025). Spin–orbit coupling and phonons, which both narrow gaps, are left out. Our DFT code calculates the first step and VASP the further cycles. Our own scripts extrapolate the first step in plane waves and k-points, add the cycles' change, corrected for their coarse mesh, and interpolate onto denser bands."}, "notes": ["QSGW, by VASP on top of our DFT code's G₀W₀, on the structure that r²SCAN+rVV10 relaxed in our DFT code, without spin–orbit coupling or phonons. Starting from HSE06, the levels and orbitals are iterated in both G and the screening."], "structure": {"cell": {"a": 6.344, "c": 12.019}, "sites": [["Ag", "4a", 0, 0, 0], ["Al", "4b", 0, 0, 0.5], ["Te", "8d", 0.2706, 0.25, 0.125]], "relaxed_in": "r²SCAN+rVV10", "starting_structure": "a measured one from the Crystallography Open Database"}, "values": {"band_gap_by_QSGW_in_eV": 2.71, "least_direct_gap_by_QSGW_in_eV": 2.71}, "notes_on_the_results": {"notes": ["Band gap by QSGW: 2.71 eV, direct, at Γ.", "Between the two edge states HSE06 gives a gap of 2.12 eV, one step of GW from it gives 2.49 and QSGW gives 2.71.", "Spin–orbit coupling narrows r²SCAN's gap by 0.16 eV, which isn't included."], "on_the_method": {"caveats": ["The numerical error is about ±0.08 eV, its largest part from the first step's extrapolations."], "uncertainty_of_the_calculation": {"band gap": "0.08 eV"}}}, "run_times": {"this_calculation": ["Our DFT code, G₀W₀@HSE06 quasiparticle energies with their ground state (8 atoms, 16 k-points, 603 bands, 100 eV screening cutoff): 75 s on 4 vCPUs (AMD EPYC).", "Our DFT code, G₀W₀@HSE06 quasiparticle energies with their ground state (8 atoms, 32 k-points, 603 bands, 100 eV screening cutoff): 85 s on 16 vCPUs (Intel Xeon).", "Our DFT code, G₀W₀@r²SCAN quasiparticle energies with their ground state, 3 runs (8 atoms, 4 k-points): from 10 s (603 bands, 100 eV screening cutoff) to 39 s (1,226 bands, 165 eV screening cutoff) on 4 vCPUs (AMD EPYC), summing to 68 s.", "Our DFT code, G₀W₀@r²SCAN quasiparticle energies with their ground state (8 atoms, 4 k-points, 2,365 bands, 260 eV screening cutoff): 65 s on 16 vCPUs (Intel Xeon).", "Our DFT code, r²SCAN+rVV10 single point with band energies (8 atoms, 36 k-points, bands at 5 k-points): 6 s on 4 vCPUs (AMD EPYC).", "Our DFT code, r²SCAN single point, 2 runs (8 atoms): 4 s (36 k-points) and 7 s (147 k-points) on 4 vCPUs (AMD EPYC).", "Our DFT code, r²SCAN single point with band energies, 3 runs (8 atoms, 36 k-points): from 4 s (bands at 1 k-point) to 15 s (bands at 49 k-points) on 4 vCPUs (AMD EPYC), summing to 25 s.", "Our DFT code, r²SCAN+SOC single point with band energies (8 atoms, 36 k-points, with a search for the band edges over many further k-points): 34 s on 16 vCPUs (Intel Xeon)."]}}